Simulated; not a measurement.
{"formula": "Rb2TaCl4F2", "space_group": "C2/m", "property": "band gap", "method": {"name": "HSE06, without phonons or spin–orbit coupling", "program": "dft", "known_error": "In our one test on a magnet of a 4d or 5d metal HSE06's gap was about 2 eV wider than the measured one, and in 44 magnetic insulators of 3d metals it missed by 0.7 eV on average."}, "notes": ["Whether the gap is direct is judged in the zone of the magnetic cell, which is twice as large as the crystal's primitive cell and folds its bands.", "Spin–orbit coupling, which is left out, may change this gap.", "An atomic sphere holds only a third to three quarters of a 4d or 5d ion's spin.", "The remaining notes are on the crystal's structure and ground state.", "The magnetic orders were compared without spin–orbit coupling, which is strong on Ta, and can change which is lowest.", "r²SCAN+rVV10 can choose the wrong magnetic order, or give one to a crystal that really has none."], "values": {"band_gap_eV": 2.48, "gap_type": "direct", "least_direct_gap_eV": 2.48, "band_gap_with_spin_orbit_eV": null, "sizes_of_the_largest_moments_within_atomic_spheres_μB": {"Ta": 0.34}}, "structure": {"cell": {"a": 8.958, "b": 10.061, "c": 6.73, "beta": 131.56}, "sites": [["Rb", "4g", 0, 0.2181, 0], ["Ta", "2c", 0, 0, 0.5], ["Cl", "4h", 0, 0.2432, 0.5], ["Cl", "4i", 0.2851, 0, 0.9775], ["F", "4i", 0.1674, 0, 0.4175]], "relaxed_in": "r²SCAN+rVV10", "starting_structure": "a calculated one, made by putting other elements into a structure from the Materials Project or the Crystallography Open Database and relaxing it with the learned potential PET-OMat"}, "ground_state": {"method": "r²SCAN+rVV10", "program": "dft", "energy_above_hull_meV_per_atom": 14, "band_gap_eV": 1.41, "band_gap_with_spin_orbit_eV": 1.34, "magnetic_order": "antiferromagnetic"}, "notes_on_the_results": {"notes": ["HSE06 with spin–orbit coupling isn't set up here for magnets. The change that the coupling makes in r²SCAN+rVV10 would leave a gap of 2.41 eV, but what it does to this partly filled shell there needn't hold in HSE06."]}, "run_times": {"this_property": ["HSE06 single point with band energies (18 atoms, 16 k-points, bands at 4 k-points, spin-polarised): 32 s on 16 vCPUs (AMD EPYC)."]}}